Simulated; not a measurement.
{"formula": "K3Tl2AgCl6", "space_group": "C2/m", "property": "effective masses", "method": {"name": "r²SCAN+rVV10 without spin–orbit coupling or phonons, as the bare bands' conductivity masses, averaged over each edge's carriers at 300 K", "program": "The DFT code and BoltzTraP2 26.3.1"}, "notes": ["A carrier's mass is the harmonic mean over directions.", "The distance to the next band is the least at one k-point, among the states within 0.1 eV of the edge.", "A density-of-states mass gives the effective density of states at 300 K, and can lie under the conductivity mass where a band isn't parabolic.", "Spin–orbit coupling on its heavy atoms can change the masses markedly.", "Values are capped at 50 mₑ. A heavier mass is only rough, and the interpolation's noise can make it far too light.", "Coordinates of k are in the reciprocal axes of the conventional cell.", "The remaining notes are on the crystal's structure and ground state.", "r²SCAN+rVV10 puts Cu's and Ag's filled d levels too high, so such a compound's gap is typically 1 to 2 eV too narrow, and can close.", "With spin–orbit coupling a gap in r²SCAN+rVV10 is usually too narrow, so it needn't be nearer the real one than the gap without."], "caution": "Some of these results are doubtful; see the notes after them.", "structure": {"cell": {"a": 7.623, "b": 13.185, "c": 7.4, "beta": 110.04}, "sites": [["K", "2a", 0, 0, 0], ["K", "4g", 0, 0.3276, 0], ["Tl", "4h", 0, 0.1652, 0.5], ["Ag", "2d", 0, 0.5, 0.5], ["Cl", "4i", 0.282, 0, 0.7383], ["Cl", "8j", 0.2641, 0.1544, 0.255]], "relaxed_in": "r²SCAN+rVV10", "starting_structure": "a calculated one from the Alexandria database"}, "values": {"electron_mass_mₑ": 0.67, "electron_masses_by_direction_mₑ": {"along a": 0.5, "along b": 0.52, "normal to the ab plane": 1.7}, "electron_density_of_states_mass_mₑ": 0.74, "effective_density_of_conduction_states_at_300_K_per_cm3": 1.6e+19, "conduction_bottom_at": "zone-boundary point k = (0, 0, 0.5)", "distance_to_the_next_conduction_band_eV": 0.86, "hole_mass_mₑ": 25, "hole_masses_by_direction_mₑ": {"at 2° from [10−1]": 13, "at 4° from [101]": 28, "along b": "over 50"}, "hole_density_of_states_mass_mₑ": 16, "effective_density_of_valence_states_at_300_K_per_cm3": 1.5e+21, "valence_top_at": "zone-boundary point k = (0, 0, 0.5)", "distance_to_the_next_valence_band_eV": 0.08}, "ground_state": {"method": "r²SCAN+rVV10", "program": "dft", "energy_above_hull_meV_per_atom": 47, "magnetic_order": "none"}, "notes_on_the_results": {"notes": ["Holes, whose edge lies at the zone-boundary point k = (0, 0, 0.5): 12.6 mₑ at 2° from [10−1], 28.3 at 4° from [101] and 140 along b, with a harmonic mean of 24.6. Their density-of-states mass, with all bands and valleys, is 15.5 mₑ. At the edge's own wavevector, the next band lies 0.11 eV lower. Among the states within 0.1 eV of the edge, that vertical distance falls to about 0.08 eV."], "on_the_method": {"known_error": "We have no test on bands as narrow as its holes', whose masses depend strongly on the functional, and whose real carriers often hop as small polarons."}}, "run_times": {"this_property": ["r²SCAN+rVV10 single point with band energies, 5 runs (12 atoms, 3×3×3 k-mesh): from 10 s (bands at 55 k-points) to 27 s (bands at 320 k-points) on 16 vCPUs (Intel Xeon), summing to 99 s.", "BoltzTraP2, band interpolation and Boltzmann transport (12 atoms, 5 bands, 371 irreducible k-points): 5 s on 4 vCPUs (AMD EPYC).", "Together these used 27 vCPU-minutes."]}}